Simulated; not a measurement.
{"formula": "CaTiRuO6", "space_group": "P-3", "property": "Bader charges", "method": {"name": "r²SCAN, with Bader's analysis of the density", "program": "our DFT code", "known_error": "In our tests on over 100 crystals, our DFT code's and VASP's mean charges of an element differed by 0.01 e in the median, and by about 0.3 e at most, in perchlorates, where our DFT code's match a calculation with all the electrons."}, "notes": ["Sites are numbered by element in the order of the structure's list, and are given only where an element's atoms differ by 0.05 e or more.", "A Bader charge is not an oxidation state: in a salt it's usually smaller, and in an alloy it also counts how the atoms share the space.", "Our own script averages the atoms' charges, and gives any maximum of the density on a bond between two like atoms of a non-metal or metalloid to those atoms.", "Electrons between the atoms, as in an electride, count as an atom's unless the density has a maximum there.", "The remaining notes are on the crystal's structure and ground state.", "Without a U, r²SCAN can turn an insulating oxide or halide with moments into a metal.", "r²SCAN can give a metal moments that are too large, or that the real one lacks, and can choose the wrong order."], "caution": "The crystal's structure or ground state is in some doubt; see the notes after the results.", "values": {"mean_charges_e": {"Ca": 1.67, "Ti": 2.32, "Ru": 2.26, "O": -1.04}, "charges_of_unlike_sites_e": {"O1": -1.01, "O2": -1.08}, "mean_basin_volumes_Å3": {"Ca": 12.2, "Ti": 6.9, "Ru": 9.3, "O": 14.0}}, "structure": {"cell": {"a": 5.101, "c": 9.966}, "sites": [["Ca", "1a", 0, 0, 0], ["Ca", "1b", 0, 0, 0.5], ["Ti", "2d", "1/3", "2/3", 0.2363], ["Ru", "2d", "1/3", "2/3", 0.7396], ["O", "6g", 0.005, 0.3742, 0.6414], ["O", "6g", 0.0076, 0.6371, 0.8541]], "relaxed_in": "r²SCAN", "starting_structure": "a calculated one from the Alexandria database"}, "ground_state": {"method": "r²SCAN", "program": "our DFT code", "energy_above_hull_meV_per_atom": 75, "magnetic_order": "ferromagnetic"}, "notes_on_the_results": {"notes": ["The remaining notes are on the crystal's structure and ground state.", "The crystal's relaxation began in space group P-31c with 18 atoms in the primitive cell, and didn't keep that symmetry.", "The ground state's Fermi level lies about 0.3 eV below a gap of about 0.6 eV, with 2 holes between them for every 18 atoms.", "The ground state leaves out spin–orbit coupling, which is strong on Ru, and can change or remove the moments, and with them the order and any gap."]}, "run_times": {"this_property": ["Our DFT code, r²SCAN single point with Bader charges (36 atoms, 240 k-points, spin-polarised): 3.9 min on 16 vCPUs (AMD EPYC)."]}}